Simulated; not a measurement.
{"material": "amorphous SiO₂", "defect": "H in place of O", "method": "These results are calculated by density functional theory, in the hybrid HSE06 unless a key names another functional. The film is modelled by 6 periodic cells, with no surface, which were chosen from 12 for a low energy, a wide gap and few dangling bonds. First the learned potential PET-MAD-S 1.6 quenched them from the melt at about 80 K/ps, with springs to keep hot anions from pairing. r²SCAN then aged each by keeping whichever of over 100 local disturbances lowered it, and r²SCAN+rVV10 relaxed it to zero stress. Plain r²SCAN then relaxed its atoms once more. Each site is a random O atom of a cell. The film only relaxes about the defect, and isn't melted or annealed with it, so an impurity that was there during growth may be bonded otherwise. Our plane-wave PAW DFT code relaxed each charge at fixed volume and spin, first in r²SCAN (500 eV) from distorted starts and from the neighbouring charges' structures, and then in HSE06 (450 eV) from the best of those, at the k-point (¼, ¼, ¼), with Γ too for the band edges. Spin–orbit coupling and zero-point motion are left out. Charged cells have Kumagai and Oba's correction, and vertical levels that of Gake et al., both in our own code, with the film's dielectric constants from perturbation theory in r²SCAN, at Γ in one to three of its cells.", "known_error": "In our tests, mostly on vacancies, H and main-group guests in oxides and nitrides, a site's thermodynamic level in HSE06 moved by 0.05 eV in VASP at the same structures (root mean square), by 0.2 in a cell four times as large, and by 0.2 with 60% more starts, which moved a mean of six sites by 0.1. Most hardly moved, and a few by 1 eV or more. Those starts moved HSE06's vertical levels by 0.4 eV, and formation energies in both HSE06 and r²SCAN by 0.2, apart from two sites in Si₃N₄. Where we compared them, HSE06's gaps of such cells lay from about 1.5 eV under measured ones (SiO₂ and AlN) to about 1 over (Nb₂O₅), so whether a level near an edge is in a real film's gap isn't settled.", "check_against_measurements": "In HSE06, eleven vertical levels in amorphous oxides were 0.9 eV from measured absorption, photoemission and detrapping energies (root mean square), which misses our bar of 0.6, though an absorption also has the attraction that these leave out. The error in a change was 1.2 eV, against 2.1 for predicting none. HSE06's thermodynamic levels in two silicate glasses failed against redox potentials in melts: under 80% of pairs were in order, and changes were worse than predicting none. A melt compensates each charge and these cells don't, and the errors follow the defect's charge, by about 1 eV for each unit.", "warnings": ["Some of these results are doubtful; see the notes after them."], "definitions": "A level is the Fermi level at which two relaxed charges are equal in energy, whatever barrier lies between them. A vertical level keeps the atoms of its first charge, and has no attraction between electron and hole. Each method's edges are its own highest filled and lowest empty levels of the same cell with nothing added. They can be tail states, and they and the film's own traps can lie on the miscoordinated atoms that a fast quench leaves. U is the level at which a charge gains an electron less that at which it loses one. It is given only at sites where every carrier is on or beside the defect, so its mean needn't be the difference of the mean levels. A carrier counts as spread if under about half of it lies in a sphere of 15 atoms' volume. So small a cell can't hold a shallow, hydrogen-like state. A state with no unpaired electron is spin-restricted. Each method has its own state of each charge, which is the lowest that it found, except that one with a spread carrier has to be 0.7 eV lower to count, and one with a carrier trapped elsewhere 0.5 eV. Charges that weren't tried can be lower, as the film itself can trap further carriers. A bond is any contact within 0.45 Å of the covalent radii's sum that no third atom bridges at over 80°. Formation energies have the Fermi level at the method's own valence edge, and exchange atoms with H₂ molecules and O₂ molecules. They leave out what the glass itself gained, where undoing the defect shows a gain.", "charges_tried": ["+1", "0", "−1"], "sites": 6, "levels": [{"charges": "+1/0", "above_valence_edge_in_hse06_ev": {"mean": 4.61, "standard_deviation": 0.4, "sites": 6}, "below_conduction_edge_in_hse06_ev": {"mean": 2.88, "standard_deviation": 0.43, "sites": 6}, "above_valence_edge_by_site_in_hse06_ev": [4.36, 3.9, 4.79, 4.88, 4.78, 4.94], "above_valence_edge_in_r2scan_ev": {"mean": 3.65, "standard_deviation": 0.4, "sites": 6}, "notes_on_hse06": ["At all 6 sites the spin changes on the atoms beside the H, and hardly on the H itself."]}, {"charges": "0/−1", "above_valence_edge_in_hse06_ev": {"mean": 5.35, "standard_deviation": 0.37, "sites": 6}, "below_conduction_edge_in_hse06_ev": {"mean": 2.15, "standard_deviation": 0.35, "sites": 6}, "above_valence_edge_by_site_in_hse06_ev": [5.64, 5.75, 4.95, 5.3, 5.55, 4.88], "above_valence_edge_in_r2scan_ev": {"mean": 4.55, "standard_deviation": 0.35, "sites": 6}, "notes_on_hse06": ["At all 6 sites the spin changes on the atoms beside the H, and hardly on the H itself."]}, {"charges": "+1/−1", "above_valence_edge_in_hse06_ev": {"mean": 4.98, "standard_deviation": 0.13, "sites": 6}, "below_conduction_edge_in_hse06_ev": {"mean": 2.52, "standard_deviation": 0.15, "sites": 6}, "above_valence_edge_by_site_in_hse06_ev": [5.0, 4.83, 4.87, 5.09, 5.17, 4.91], "above_valence_edge_in_r2scan_ev": {"mean": 4.1, "standard_deviation": 0.14, "sites": 6}}], "vertical_levels": [{"from_charge": "+1", "to_charge": "0", "above_valence_edge_in_hse06_ev": {"mean": 6.15, "sites": 1}, "below_conduction_edge_in_hse06_ev": {"mean": 1.42, "sites": 1}, "above_valence_edge_by_site_in_hse06_ev": [6.15, null, null, null, null, null], "notes_on_hse06": ["At 5 of the 6 sites there is no value, as a carrier lay away from the defect, the orbital nearest the gap wasn't the defect's, the changed state wasn't found on it, or a calculation failed. The mean leaves such sites out."]}, {"from_charge": "0", "to_charge": "+1", "above_valence_edge_in_hse06_ev": {"mean": 1.83, "standard_deviation": 0.18, "sites": 6}, "below_conduction_edge_in_hse06_ev": {"mean": 5.67, "standard_deviation": 0.19, "sites": 6}, "above_valence_edge_by_site_in_hse06_ev": [1.84, 1.7, 2.18, 1.68, 1.78, 1.8]}, {"from_charge": "0", "to_charge": "−1", "above_valence_edge_in_hse06_ev": {"mean": 7.32, "standard_deviation": 0.09, "sites": 6}, "below_conduction_edge_in_hse06_ev": {"mean": 0.17, "standard_deviation": 0.1, "sites": 6}, "above_valence_edge_by_site_in_hse06_ev": [7.38, 7.24, 7.45, 7.37, 7.29, 7.2]}, {"from_charge": "−1", "to_charge": "0", "above_valence_edge_in_hse06_ev": {"mean": 3.36, "standard_deviation": 0.8, "sites": 6}, "below_conduction_edge_in_hse06_ev": {"mean": 4.13, "standard_deviation": 0.79, "sites": 6}, "above_valence_edge_by_site_in_hse06_ev": [4.0, 4.23, 2.79, 2.34, 3.98, 2.8]}], "u_by_charge_in_hse06_ev": {"0": {"mean": 0.74, "standard_deviation": 0.72, "sites": 6}}, "states_in_hse06": [{"charge": "+1", "sites_where_it_is_the_lowest_of_the_charges_tried_somewhere_in_the_gap": 6, "sites_by_unpaired_electrons": {"0": 6}, "bonds_of_the_added_H": {"Si": {"mean_number": 1.2, "mean_length_angstrom": 1.53}}, "formation_energy_in_hse06_ev": {"mean": 1.73, "standard_deviation": 0.38, "sites": 6}, "formation_energy_in_r2scan_ev": {"mean": 2.75, "standard_deviation": 0.39, "sites": 6}}, {"charge": "0", "sites_by_where_its_carriers_lie": {"on or beside the defect": 6}, "sites_where_it_is_the_lowest_of_the_charges_tried_somewhere_in_the_gap": 5, "sites_by_unpaired_electrons": {"1": 6}, "sites_by_element_with_most_spin": {"Si": 6}, "spin_on_the_added_H_where_the_state_has_unpaired_electrons": {"mean": 0.1, "standard_deviation": 0.05, "sites": 6}, "bonds_of_the_added_H": {"Si": {"mean_number": 1.0, "mean_length_angstrom": 1.46}}, "formation_energy_in_hse06_ev": {"mean": 6.34, "standard_deviation": 0.35, "sites": 6}, "formation_energy_in_r2scan_ev": {"mean": 6.4, "standard_deviation": 0.33, "sites": 6}}, {"charge": "−1", "sites_by_where_its_carriers_lie": {"on or beside the defect": 6}, "sites_where_it_is_the_lowest_of_the_charges_tried_somewhere_in_the_gap": 6, "sites_by_unpaired_electrons": {"0": 6}, "bonds_of_the_added_H": {"Si": {"mean_number": 1.2, "mean_length_angstrom": 1.54}}, "formation_energy_in_hse06_ev": {"mean": 11.69, "standard_deviation": 0.27, "sites": 6}, "formation_energy_in_r2scan_ev": {"mean": 10.94, "standard_deviation": 0.26, "sites": 6}}], "film": {"cells": 6, "atoms_in_a_cell": {"O": 72, "Si": 36}, "atoms_of_all_its_cells_by_number_of_bonds_in_r2scan": {"O": {"2": 432}, "Si": {"4": 216}}, "density_in_r2scan_rvv10_g_per_cm3": 2.26, "static_dielectric_constant_in_r2scan": 3.8, "electronic_dielectric_constant_in_r2scan": 2.14, "gap_in_hse06_ev": 7.49, "gap_in_r2scan_ev": 6.37, "cells_found_to_trap_one_hole_stably_with_nothing_added_in_hse06": "2 of 6", "cells_found_to_trap_one_electron_stably_with_nothing_added_in_hse06": "1 of 6"}, "notes_on_the_results": {"warnings": ["HSE06 often shares a hole between two O in silica, as at five of our six sites of Al there, where spin resonance finds it on one."]}, "run_times": ["a batch of r²SCAN relaxations in our DFT code, 109 runs (108 atoms): 15 to 601 s each on 16 vCPUs (AMD EPYC, Intel Xeon).", "a batch of r²SCAN single points in our DFT code, 6 runs (108 atoms): 9 to 12 s each on 16 vCPUs (AMD EPYC).", "a batch of HSE06 relaxations in our DFT code, 32 runs (2 to 108 atoms): 13 to 431 s each on 16 vCPUs (AMD EPYC).", "a batch of HSE06 single points in our DFT code, 12 runs (108 atoms): 28 to 463 s each on 16 vCPUs (AMD EPYC)."]}